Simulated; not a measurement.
{"formula": "Cr2N", "space_group": "P-31m", "property": "electron–phonon coupling and superconductivity", "method": {"name": "An attempt at harmonic phonons and their coupling to the electrons by linear response in r²SCAN, without spin–orbit coupling, and then at the isotropic Eliashberg equations, with an assumed μ* of 0.13, the conventional value (arXiv:cond-mat/9604124), which we take at the phonons' root mean square energy", "program": "dft", "known_error": "In our tests on 39 superconductors it gave 0.3 to 5.5 times the measured transition temperature, and typically 1.3 times, on 20 its λ was typically 1.5 times the value inferred from experiment, and a few metals that hardly superconduct, or don't, got transitions of up to 12 K."}, "notes": ["Spin fluctuations are left out, and if they are strong here they would lower the transition, or remove it.", "In our test, V and two compounds of Ni got three to five times their measured transitions, and other crystals that are rich in V, Cr or Ni may too.", "The remaining notes are on the crystal's structure and ground state.", "A real form can lie above another if it is made at high pressure or temperature. DFT can also misrank two forms, as r²SCAN puts rutile above anatase, and hcp Co above bcc.", "r²SCAN can give a metal moments that are too large, or that the real one lacks, and can choose the wrong order.", "r²SCAN puts the magnetic metals Cr, Fe and Co too low in energy beside many of their compounds, so this crystal's energy above the hull may be too high."], "caution": "Some of these results are doubtful; see the notes after them.", "values": {"electron_phonon_coupling_lambda": null, "superconducting_temperature_K": null}, "structure": {"cell": {"a": 4.852, "c": 4.534}, "sites": [["Cr", "6k", 0.3353, 0, 0.2454], ["N", "1a", 0, 0, 0], ["N", "2d", "1/3", "2/3", 0.5]], "relaxed_in": "r²SCAN", "starting_structure": "a measured one from the Crystallography Open Database"}, "ground_state": {"method": "r²SCAN", "program": "dft", "energy_above_hull_meV_per_atom": 138, "magnetic_order": "antiferromagnetic"}, "notes_on_the_results": {"notes": ["No value is given. The ground state has moments, which a run in PBEsol didn't keep, and this calculation is of the crystal without them.", "The run for the linear response has 2.5 times as many states at the Fermi level as the ground state's, so its coupling could be that of another state. Relaxed again, its volume is 7.8% smaller. The run's numbers follow all the same. They may be far off.", "The DFT code relaxed the crystal again in r²SCAN, where its volume is 7.8% smaller. Linear response gave its harmonic phonons and their coupling to the electrons, on a mesh that stands for a supercell 13 Å wide. The electrons' smearing of 0.4 eV, with which the phonons were calculated, can hide a weak charge-density wave. For the sums over the Fermi surface, the phonons and their coupling were interpolated onto a much denser mesh.", "Coupling: λ = 0.86, with 1.06 states per eV per atom at r²SCAN's Fermi level. The density of states is averaged over much less than 0.1 eV, and a mean over that range differs from it. The phonons that couple have a logarithmic mean of 27.6 meV and a root mean square of 36.5 meV, so λ⟨ω²⟩ = 1148 meV². That product goes inversely as the mass of the atoms that move, so it weighs light atoms most, and compares the strength of scattering only between crystals of like masses. The highest phonon is 84.9 meV.", "Phonons under 24.2 meV give half of λ. By wavevector, the 46% of the zone that couples most strongly gives half. The three lowest of the 27 branches give 21%. By the atoms that move, Cr gives 0.72 and N gives 0.14.", "Transition: the isotropic Eliashberg equations give 13.5 K with an assumed repulsion of μ* = 0.13 at the phonons' root mean square energy, 16.9 K with 0.10 and 10.6 K with 0.16. McMillan's formula gives 14.3 K, and Allen and Dynes's 15.0 K.", "The anisotropic equations, which let the gap vary over the Fermi surface as it can in a clean crystal, and follow the density of states away from the Fermi level, give 13.7 K. At a quarter of that temperature, the middle 90% of the states at the Fermi level have gaps of 1.91 to 2.46 meV, a spread of 25% of their mean.", "The coupling makes the electrons 1 + λ = 1.86 times as heavy, and with that their heat capacity over the temperature is γ = 14.01 mJ/(mol K²) per formula unit. The bands alone give a plasma energy of E = 3.7 eV and a Fermi speed of v = 0.21 × 10⁶ m/s, in the mean over directions. Without defects, the London penetration depth is then ħc√(1 + λ)/E = 73 nm. Mitrović's fit gives a superconducting gap of Δ = 2.17 meV for the isotropic transition, and so a coherence length of ħv/(πΔ(1 + λ)) = 11.1 nm.", "With an eighth of the points on the mesh for the Fermi surface, λ comes out 4% lower, and the transition 1.4 K lower. The full mesh's density of states is within 3% of the converged one. The phonons' own mesh wasn't refined. The phonons were calculated directly at none of the wavevectors that would double the primitive cell, so an instability there could be missed.", "The remaining notes are on the crystal's structure and ground state.", "Another structure of this formula, one built by analogy with a form of Mn₂N, in space group Pbcn, lies 11 meV per atom below the crystal.", "In its magnetic order, a distortion strains the crystal by up to 1.1% and shifts atoms by up to 0.08 Å, which is averaged out in the structure that is given."]}, "run_times": {"this_property": ["r²SCAN single point, 2 runs (9 atoms): 6 s (5×5×5 k-mesh) and 11 s (1,200 k-points) on 4 vCPUs (AMD EPYC).", "r²SCAN relaxation (9 atoms, 8×8×8 k-mesh, 8 steps): 9 s on 16 vCPUs (AMD EPYC).", "r²SCAN DFPT electron–phonon coupling with its ground state, Boltzmann resistivity and Eliashberg equations (9 atoms, 9×9×9 k-mesh, 3×3×3 q-mesh, 20×20×20 fine k- and q-mesh): 2.8 h on 60 vCPUs (Intel Xeon).", "Together these used 169 vCPU-hours."]}}